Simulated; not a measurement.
{"formula": "Ga2P3O9F3", "space_group": "P6_3/m", "property": "Seebeck coefficient against doping and temperature", "of": {"carriers": "holes"}, "method": {"name": "Boltzmann equation at a constant relaxation time, on r²SCAN's bands with spin–orbit coupling", "program": "The DFT code and BoltzTraP2 26.3.1", "known_error": "In our only tests with gaps over 1 eV in r²SCAN, on three oxides and TiCoSb, whose gaps reach 2.2 eV, it fell short of all 14 measured coefficients, typically by a third."}, "notes": ["BoltzTraP2 interpolated the bands from 42 k-points that symmetry leaves distinct, and misses further points near the edges by about 1 meV.", "Each mass is that of one parabolic band with as many holes and the same conductivity or Seebeck coefficient.", "The values without an axis are for grains of all orientations side by side.", "While one sign of carrier conducts, the coefficient depends on how the relaxation time changes with energy, and not on its length. The second set of values has scattering in proportion to the density of states, which in doped crystals missed measurements by more, nearly always falling short, and sometimes had the wrong sign.", "Doping only moves the Fermi level in the static crystal's bands, which is crude at 10²¹ per cm³. Phonon drag and polarons are left out, and whether the crystal can be so doped or so heated isn't calculated.", "The remaining notes are on the crystal's structure and ground state.", "The gap in r²SCAN is typically 20 to 30% too narrow, by our tests."], "caution": "Some of these results are doubtful; see the notes after them.", "values": {"net_doping_per_cm3": [1e+18, 1e+19, 1e+20, 1e+21], "seebeck_coefficient_microvolt_per_K": {"300 K": [806, 608, 410, 212], "600 K": [873, 675, 476, 279], "900 K": [908, 710, 512, 314]}, "seebeck_coefficient_with_scattering_by_density_of_states_microvolt_per_K": {"300 K": [786, 588, 390, 196], "600 K": [914, 716, 519, 326], "900 K": [972, 774, 576, 379]}, "seebeck_coefficient_by_axis_microvolt_per_K": {"a": {"300 K": [828, 630, 431, 235], "600 K": [886, 687, 489, 291], "900 K": [906, 708, 510, 310]}, "c": {"300 K": [795, 597, 398, 199], "600 K": [865, 666, 468, 271], "900 K": [910, 711, 513, 316]}}, "conductivity_over_relaxation_time_1e18_per_ohm_m_s": {"300 K": [0.00096, 0.0095, 0.095, 0.87], "600 K": [0.00059, 0.0059, 0.058, 0.56], "900 K": [0.00049, 0.0049, 0.048, 0.47]}, "conductivity_over_relaxation_time_by_axis_1e18_per_ohm_m_s": {"a": {"300 K": [0.00049, 0.0049, 0.048, 0.46], "600 K": [0.00035, 0.0035, 0.035, 0.34], "900 K": [0.0003, 0.003, 0.03, 0.29]}, "c": {"300 K": [0.0019, 0.019, 0.19, 1.7], "600 K": [0.0011, 0.011, 0.11, 1.0], "900 K": [0.00086, 0.0086, 0.086, 0.84]}}, "fermi_level_below_the_valence_band_top_eV": {"300 K": [-0.2, -0.14, -0.08, -0.02], "600 K": [-0.45, -0.33, -0.21, -0.09], "900 K": [-0.7, -0.52, -0.34, -0.16]}, "conductivity_mass_in_electron_masses": {"300 K": [29, 30, 30, 32], "600 K": [48, 48, 48, 50], "900 K": [58, 58, 58, 59]}, "seebeck_mass_in_electron_masses": {"300 K": [11, 11, 11, 11], "600 K": [9.4, 9.5, 9.4, 9.3], "900 K": [8.3, 8.3, 8.3, 8.2]}, "highest_power_factor_over_relaxation_time_1e10_W_per_m_K2_s": {"300 K": 3.9, "600 K": 4.4, "900 K": 4.7}, "doping_at_that_power_factor_per_cm3": {"300 K": 1e+21, "600 K": 1e+21, "900 K": 1e+21}, "seebeck_coefficient_at_that_power_factor_microvolt_per_K": {"300 K": 212, "600 K": 279, "900 K": 314}, "gap_of_these_bands_eV": 5.93}, "structure": {"cell": {"a": 8.246, "c": 7.247}, "sites": [["Ga", "4f", "1/3", "2/3", 0.0495], ["P", "6h", 0.3742, 0.0435, 0.25], ["O", "6h", 0.1381, 0.5226, 0.25], ["O", "12i", 0.1533, 0.7039, 0.5744], ["F", "6h", 0.0253, 0.1893, 0.25]], "relaxed_in": "r²SCAN", "starting_structure": "a guess, made by putting other elements into another crystal's structure, and relaxing or resizing it with learned potentials"}, "ground_state": {"method": "r²SCAN", "program": "dft", "energy_above_hull_meV_per_atom": 0, "magnetic_order": "none"}, "notes_on_the_results": {"notes": ["The holes are so heavy that they may hop rather than move in bands, which the calculation assumes.", "The bands have a gap of 5.93 eV, against a gap of 5.93 eV without spin–orbit coupling.", "Within 0.3 eV of their top, the valence bands have maxima at K (one valley), at M (one valley, 0.02 eV lower), at K (2 valleys, 0.06 eV lower), at L (one valley, 0.09 eV lower) and further off at other points. Valleys with a barrier of under 15 meV between them count as one.", "The highest power factor is sought among the dopings of 10¹⁷ to 10²¹ per cm³ that give the coefficient the carriers' own sign, and leave the Fermi level within 0.5 eV of the gap. At 300, 600 and 900 K it is still rising at one of those limits."]}, "run_times": {"this_property": ["r²SCAN+SOC single point with band energies, 3 runs (34 atoms, 36 k-points): from 15 s (bands at 12 k-points) to 93 s (bands at 51 k-points) on 16 vCPUs, summing to 2.4 min.", "BoltzTraP2, band interpolation and Boltzmann transport (34 atoms, 19 bands, 42 irreducible k-points): 5 s on 4 vCPUs (AMD EPYC).", "BoltzTraP2, band interpolation and search for valleys (34 atoms, 19 bands, 42 irreducible k-points): 3 s on 4 vCPUs (AMD EPYC).", "Together these used 39 vCPU-minutes."]}}